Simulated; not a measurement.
{"formula": "CsAgYBr6", "space_group": "C2", "property": "relaxed structure and formation energy", "method": {"name": "r²SCAN+rVV10", "program": "dft"}, "notes": ["The hull is built from a list of measured and predicted phases of these elements, in the same method. Most of those were relaxed by a learned potential and then loosely by DFT, which in a few left the potential's cell as it was.", "In our tests the cohesive energies of 22 transition metals missed by 0.4 eV per atom on average, and a compound carries its elements' errors in proportion.", "A label such as Br1 counts that element's sites, in the structure's order.", "The formation energy is relative to bcc Cs, fcc Ag, hcp Y (ferromagnetic in r²SCAN+rVV10, unlike the real metal; the moments lower that metal by about 40 meV per Y atom) and solid Br₂.", "Our list of phases has no other structure of this formula, so none was compared.", "Its gap is called direct or indirect in the zone of the magnetic cell, which is twice as large as the crystal's primitive cell and folds its bands.", "Without a U, the gap in r²SCAN+rVV10 of a compound with moments on an open d shell can be several times too narrow.", "r²SCAN+rVV10 can choose the wrong magnetic order, or give one to a crystal that really has none."], "structure": {"cell": {"a": 7.471, "b": 11.64, "c": 8.037, "beta": 95.36}, "sites": [["Cs", "2a", 0, 0, 0], ["Ag", "2b", 0, 0.3031, 0.5], ["Y", "2b", 0, 0.6541, 0.5], ["Br", "4c", 0.1256, 0.4645, 0.7021], ["Br", "4c", 0.1856, 0.787, 0.7354], ["Br", "4c", 0.1893, 0.1484, 0.6747]], "relaxed_in": "r²SCAN+rVV10", "before_relaxation": {"source": "a calculated one from the Alexandria database", "space_group": "C2", "cell": {"a": 7.701, "b": 12.105, "c": 8.104, "beta": 94.76}, "sites": [["Cs", "2a", 0, 0, 0], ["Ag", "2b", 0, 0.3139, 0.5], ["Y", "2b", 0, 0.6597, 0.5], ["Br", "4c", 0.1088, 0.4742, 0.7052], ["Br", "4c", 0.1765, 0.7871, 0.7362], ["Br", "4c", 0.1899, 0.1634, 0.6723]]}}, "values": {"formation_energy_eV_per_atom": -1.478, "energy_above_hull_meV_per_atom": 81, "cohesive_energy_eV_per_atom": 3.39, "band_gap_eV": 0.46, "gap_is_direct": false, "least_direct_gap_eV": 0.56, "density_g_per_cm3": 3.86, "volume_Å3_per_atom": 38.66, "magnetic_order": "antiferromagnetic", "kind_of_order_is_decided_in_this_method": true, "net_moment_μB_per_formula_unit": 0.0, "dimensions_of_bonding": 3, "is_polar": true, "nearest_neighbours_Å": {"Ag–Br": 2.6, "Y–Br": 2.72, "Cs–Br": 3.53}, "neighbours": {"Cs": "8 Br (6 at 3.53 to 3.63 and 2 at 4.50 Å) [2 more Br at 5.28 Å]", "Ag": "6 Br (2 at 2.60, 2 at 2.62 and 2 at 3.16 Å) [AgBr₆ octahedron, uneven bonds, angles 83 to 100°]", "Y": "6 Br (2 at 2.72, 2 at 2.82 and 2 at 2.85 Å) [YBr₆ octahedron, angles 78 to 111°]", "Br1": "1 Ag at 2.60 Å, 1 Y at 2.85 Å and 1 Cs at 3.53 Å", "Br2": "1 Y at 2.72 Å, 1 Ag at 3.16 Å and 2 Cs at 3.63 and 4.50 Å", "Br3": "1 Ag at 2.62 Å, 1 Y at 2.82 Å and 1 Cs at 3.54 Å"}, "lowest_mixture_of_other_formulas": [{"formula": "CsAgBr3", "space_group": "Pm-3m", "share_of_atoms": 0.556, "formation_energy_eV_per_atom": -1.103, "structure_is_from": "the Materials Project"}, {"formula": "YBr3", "space_group": "C2/m", "share_of_atoms": 0.444, "formation_energy_eV_per_atom": -2.13, "structure_is_from": "the Materials Project"}], "energy_above_that_mixture_meV_per_atom": 81}, "notes_on_the_results": {"notes": ["DFT reaches this structure both by itself and after a learned potential has taken the relaxation's first steps. No distortion of lower symmetry was looked for, except any that an order of spins or orbitals brings, so the crystal may be unstable against one.", "Through its 6 Br, Ag shares edges with 3 Y. Through its 6 Br, Y shares edges with 3 Ag. That count leaves out Cs."], "on_the_method": {"known_error": "On compounds with a large volume per atom in our tests, it missed measured formation enthalpies by 0.06 eV per atom and volumes by 1.7% on average. Its competing phases and elements may have used any of our builds. Put on one zero, their energies agreed within 0.13 meV per atom in nine of ten, but about one magnetic run in fifty ended in another state."}}, "run_times": {"relaxation_and_ground_state": ["The learned potential PET-MAD, first guess at the structure, which DFT may not use (9 atoms): 14 s on 4 vCPUs (AMD EPYC).", "r²SCAN+rVV10 single point, 7 runs (9 atoms): from 19 s (45 k-points, light settings) to 42 s (24 k-points, spin-polarised) on 4 vCPUs (Intel Xeon), summing to 3.8 min.", "r²SCAN+rVV10 single point, 7 runs (spin-polarised): from 17 s to 24 s (both of those: 18 atoms, 24 k-points, light settings) on 16 vCPUs (Intel Xeon), summing to 2.4 min.", "r²SCAN+rVV10 relaxation, 5 runs (spin-polarised): from 25 s (9 atoms, 128 k-points, 2 steps) to 53 s (18 atoms, 72 k-points, 2 steps) on 16 vCPUs, summing to 3.0 min.", "r²SCAN+rVV10 single point with band energies, 2 runs (18 atoms, 72 k-points, spin-polarised): 83 s (bands at 140 k-points) and 96 s (bands at 73 k-points) on 16 vCPUs (Intel Xeon).", "Together these used 2.5 vCPU-hours."]}}